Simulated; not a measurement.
{"formula": "CaLa2SnN", "space_group": "P4/mmm", "property": "Bader charges", "method": {"name": "r²SCAN+rVV10, with Bader's analysis of the density", "program": "our DFT code", "known_error": "In our tests on over 100 crystals, our DFT code's and VASP's mean charges of an element differed by 0.01 e in the median, and by about 0.3 e at most, in perchlorates, where our DFT code's match a calculation with all the electrons."}, "notes": ["A Bader charge is not an oxidation state: in a salt it's usually smaller, and in an alloy it also counts how the atoms share the space.", "Our own script averages the atoms' charges, and gives any maximum of the density on a bond between two like atoms of a non-metal or metalloid to those atoms.", "Electrons between the atoms, as in an electride, count as an atom's unless the density has a maximum there.", "The values leave out spin–orbit coupling."], "values": {"mean_charges_e": {"Ca": 1.33, "La": 1.36, "Sn": -2.14, "N": -1.9}, "mean_basin_volumes_Å3": {"Ca": 14.7, "La": 24.2, "Sn": 47.4, "N": 16.4}}, "structure": {"cell": {"a": 5.077, "c": 4.921}, "sites": [["Ca", "1a", 0, 0, 0], ["La", "2e", 0, 0.5, 0.5], ["Sn", "1c", 0.5, 0.5, 0], ["N", "1b", 0, 0, 0.5]], "relaxed_in": "r²SCAN+rVV10", "starting_structure": "a calculated one from the Alexandria database"}, "ground_state": {"method": "r²SCAN+rVV10", "program": "our DFT code", "energy_above_hull_meV_per_atom": 11, "magnetic_order": "none"}, "run_times": {"this_property": ["Our DFT code, r²SCAN+rVV10 single point with Bader charges (5 atoms, 686 k-points): 15 s on 4 vCPUs (AMD EPYC)."]}}